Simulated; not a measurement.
{"formula": "NaMg(SO4)F·2H2O", "space_group": "P2_1/m", "property": "relaxed structure and formation energy", "method": {"name": "r²SCAN", "program": "dft", "known_error": "On oxides and halides in our tests, it missed measured formation enthalpies by 0.07 eV per atom and volumes by 1% on average. Its competing phases and elements may have used any of our builds. Put on one zero, their energies agreed within 0.13 meV per atom in nine of ten, but about one magnetic run in fifty ended in another state."}, "notes": ["The hull is built from a list of measured and predicted phases of these elements, in the same method. Most of those were relaxed by a learned potential and then loosely by DFT, which in a few left the potential's cell as it was.", "The formation energy leaves out zero-point energy, which matters with so much hydrogen.", "A label such as H1 counts that element's sites, in the structure's order.", "Our list of phases has no other structure of this formula, so none was compared.", "The gap in r²SCAN is typically 20 to 30% too narrow, by our tests."], "structure": {"cell": {"a": 5.687, "b": 7.201, "c": 7.171, "beta": 113.2}, "sites": [["Na", "2e", 0.37, 0.25, 0.8051], ["Mg", "2a", 0, 0, 0], ["H", "4f", 0.3006, 0.5942, 0.3748], ["H", "4f", 0.4277, 0.0708, 0.3071], ["S", "2e", 0.8518, 0.25, 0.3072], ["O", "2e", 0.1123, 0.25, 0.4599], ["O", "2e", 0.6636, 0.25, 0.4077], ["O", "4f", 0.2019, 0.5825, 0.8245], ["O", "4f", 0.33, 0.5441, 0.2595], ["F", "2e", 0.118, 0.25, 0.9823]], "relaxed_in": "r²SCAN", "before_relaxation": {"source": "a measured one from the Crystallography Open Database", "space_group": "P2_1/m", "cell": {"a": 5.734, "b": 7.214, "c": 7.202, "beta": 113.23}, "sites": [["Na", "2e", 0.3679, 0.25, 0.804], ["Mg", "2a", 0, 0, 0], ["H", "4f", 0.295, 0.582, 0.346], ["H", "4f", 0.408, 0.045, 0.296], ["S", "2e", 0.8535, 0.25, 0.3069], ["O", "2e", 0.1121, 0.25, 0.4572], ["O", "2e", 0.6692, 0.25, 0.4067], ["O", "4f", 0.1987, 0.5839, 0.8237], ["O", "4f", 0.3291, 0.5434, 0.2576], ["F", "2e", 0.1148, 0.25, 0.9793]]}}, "values": {"formation_energy_eV_per_atom": -1.824, "energy_above_hull_meV_per_atom": 0, "cohesive_energy_eV_per_atom": 4.18, "band_gap_eV": 6.0, "gap_is_direct": false, "least_direct_gap_eV": 6.1, "density_g_per_cm3": 2.44, "volume_Å3_per_atom": 9.64, "magnetic_order": "none", "dimensions_of_bonding": 3, "is_polar": false, "nearest_neighbours_Å": {"H–O": 0.98, "S–O": 1.45, "Mg–F": 1.94, "Na–F": 2.26}, "neighbours": {"Na": "1 F at 2.26 Å and 7 O (5 at 2.33 to 2.60 and 2 at 3.06 Å)", "Mg": "2 F at 1.94 Å and 4 O (2 at 2.08 and 2 at 2.10 Å) [MgF₂O₄ octahedron, angles 86 to 94°]", "H1 and H2": "1 O at 0.98 Å, facing 1 O at 1.80 to 1.87 Å (O–H···O 159 to 168°)", "S": "4 O (1 at 1.45, 2 at 1.49 and 1 at 1.51 Å)", "O1": "1 S at 1.45 Å and 1 Na at 2.33 Å", "O2": "1 S at 1.51 Å", "O3": "1 S at 1.49 Å, 1 Mg at 2.10 Å and 2 Na at 2.60 and 3.06 Å", "O4": "2 H at 0.98 Å (106° apart), 1 Mg at 2.08 Å and 1 Na at 2.44 Å", "F": "2 Mg at 1.94 Å (136° apart) and 1 Na at 2.26 Å"}, "shortest_distances_of_other_pairs_Å": {"Na–Mg": 3.46, "Mg–Mg": 3.6}, "lowest_mixture_of_other_formulas": [{"formula": "Na2Mg(SO4)2·4H2O", "space_group": "P2_1/c", "share_of_atoms": 0.893, "formation_energy_eV_per_atom": -1.579, "structure_is_from": "the Materials Project"}, {"formula": "MgF2", "space_group": "P4_2/mnm", "share_of_atoms": 0.107, "formation_energy_eV_per_atom": -3.835, "structure_is_from": "the Materials Project"}], "energy_above_that_mixture_meV_per_atom": -3}, "measured": ["Measured at an unlisted temperature: a = 5.734 Å, b = 7.214 Å, c = 7.202 Å and β = 113.23° (Bulletin de Mineralogie 108, 133, 1985; COD 9012089). The relaxed volume is 1.4% smaller. In the measured cell, the relaxed fractional coordinates put every atom but H within 0.04 Å of its measured place, and every H within 0.22 Å. A measured place of H is often rough, above all where it was found with X-rays, which hardly see H and put it too near the atom that it is bonded to.", "Measured: density 2.414 g/cm³ (uklonskovite, calculated from X-ray cell).", "Measured: density 2.42 g/cm³ (uklonskovite).", "Measured: volume 9.78 Å³/atom (diffraction)."], "notes_on_the_results": {"notes": ["DFT reaches this structure both by itself and after a learned potential has taken the relaxation's first steps. No distortion of lower symmetry was looked for, except any that an order of spins or orbitals brings, so the crystal may be unstable against one.", "Through its 7 O and 1 F, Na shares edges with 2 Na, 4 Mg and 1 S, and corners with 3 S. Through its 4 O and 2 F, Mg shares edges with 4 Na, and corners with 2 Mg (Mg–F–Mg 136°) and 2 S. Through its 4 O, S shares an edge with 1 Na, and corners with 3 Na and 2 Mg.", "The formation energy is relative to bcc Na, hcp Mg, H₂ molecules, orthorhombic S₈, O₂ molecules and F₂ molecules.", "The relaxed crystal is itself among the listed phases, one from the Materials Project, and the Materials Project or the COD lists a sample in its space group.", "No moments survive from a start with parallel spins.", "The band gap is indirect, from the zone-boundary point k = (0, 0, 0.5) to Γ. The least direct gap lies at Γ. Here k is in the reciprocal axes of the conventional cell."]}, "run_times": {"relaxation_and_ground_state": ["The learned potential PET-MAD, first guess at the structure, which DFT may not use (28 atoms): 17 s on 4 vCPUs (AMD EPYC).", "r²SCAN single point, 3 runs (28 atoms): from 7 s (40 k-points, spin-polarised) to 9 s (168 k-points) on 16 vCPUs (AMD EPYC), summing to 24 s.", "r²SCAN relaxation, 2 runs (28 atoms): 10 s (40 k-points, 6 steps) and 10 s (24 k-points, 9 steps) on 16 vCPUs (AMD EPYC).", "r²SCAN single point with band energies, 2 runs (28 atoms, 40 k-points): 7 s (bands at 21 k-points) and 11 s (bands at 99 k-points) on 16 vCPUs (AMD EPYC).", "r²SCAN single point with band energies (28 atoms, 40 k-points, bands at 11 k-points): 12 s on 4 vCPUs (AMD EPYC).", "Together these used 18 vCPU-minutes."]}}